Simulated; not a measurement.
{"formula": "Bi2MgSnO6", "space_group": "P2_1/c", "property": "effective masses", "method": {"name": "r²SCAN without spin–orbit coupling or phonons, as the bare bands' conductivity masses, averaged over each edge's carriers at 300 K", "program": "The DFT code and BoltzTraP2 26.3.1", "known_error": "Without spin–orbit coupling, masses in compounds of Tl, Pb, Bi, Po or At can be far off, and in our tests on two lead chalcogenides were about four times the measured ones or more."}, "notes": ["A carrier's mass is the harmonic mean over directions.", "The distance to the next band is the least at one k-point, among the states within 0.1 eV of the edge.", "Spin–orbit coupling on its heavy atoms can change the masses markedly.", "Coordinates of k are in the reciprocal axes of the conventional cell.", "The remaining notes are on the crystal's structure and ground state.", "With spin–orbit coupling a gap in r²SCAN is usually too narrow, so it needn't be nearer the real one than the gap without."], "caution": "Some of these results are doubtful; see the notes after them.", "values": {"electron_mass_mₑ": 0.76, "electron_masses_by_direction_mₑ": {"at 16° from c": 0.43, "at 16° from the normal to the bc plane": 0.88, "along b": 2.0}, "electron_density_of_states_mass_mₑ": 1.4, "effective_density_of_conduction_states_at_300_K_per_cm3": 4.1e+19, "conduction_bottom_at": "near k = (0.3, 0.01, 0.02)", "distance_to_the_next_conduction_band_eV": 0.15, "hole_mass_mₑ": 2.0, "hole_masses_by_direction_mₑ": {"at 2° from the normal to the ab plane": 1.3, "along b": 1.9, "at 2° from a": 5.0}, "hole_density_of_states_mass_mₑ": 5.2, "effective_density_of_valence_states_at_300_K_per_cm3": 3e+20, "valence_top_at": "near k = (0.07, 0.43, −0.07)", "distance_to_the_next_valence_band_eV": 0.0}, "structure": {"cell": {"a": 5.509, "b": 5.831, "c": 9.649, "beta": 124.54}, "sites": [["Bi", "4e", 0.2411, 0.0447, 0.7501], ["Mg", "2a", 0, 0, 0], ["Sn", "2d", 0.5, 0, 0.5], ["O", "4e", 0.1373, 0.1877, 0.4504], ["O", "4e", 0.2681, 0.6962, 0.4483], ["O", "4e", 0.3621, 0.0341, 0.2512]], "relaxed_in": "r²SCAN", "starting_structure": "a calculated one from the Alexandria database"}, "ground_state": {"method": "r²SCAN", "program": "dft", "energy_above_hull_meV_per_atom": 41, "magnetic_order": "none"}, "notes_on_the_results": {"notes": ["HSE06 puts the valence top near k = (0.19, 0.4, −0.18), so the holes' masses may differ from these.", "The remaining notes are on the crystal's structure and ground state.", "Without spin–orbit coupling, a wide gap in r²SCAN of an oxide of Bi is typically within about 10% of the measured edge of absorption."]}, "run_times": {"this_property": ["r²SCAN single point with band energies, 6 runs (20 atoms, 36 k-points): from 10 s (bands at 63 k-points) to 27 s (bands at 320 k-points) on 16 vCPUs (AMD EPYC), summing to 1.7 min.", "r²SCAN single point with band energies (20 atoms, 36 k-points, bands at 2 k-points): 9 s on 4 vCPUs (AMD EPYC).", "BoltzTraP2, band interpolation and Boltzmann transport (20 atoms, 7 bands, 714 irreducible k-points): 26 s on 4 vCPUs (AMD EPYC).", "Together these used 30 vCPU-minutes."]}}